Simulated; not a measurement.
{"formula": "C18H8BrClF2O3", "space_group": "P-1", "property": "band gap", "method": {"name": "HSE06, without phonons or spin–orbit coupling, but for the values that name the coupling", "program": "dft", "known_error": ""}, "notes": ["Coordinates of k are in the reciprocal axes of the conventional cell."], "structure": {"cell": {"a": 8.047, "b": 8.668, "c": 11.847, "alpha": 81.12, "beta": 80.05, "gamma": 68.6}, "sites": [["C", "2i", 0.0241, 0.2633, 0.0154], ["C", "2i", 0.0391, 0.7538, 0.8646], ["C", "2i", 0.0443, 0.2907, 0.2148], ["C", "2i", 0.0636, 0.7723, 0.0652], ["C", "2i", 0.0586, 0.2423, 0.5666], ["C", "2i", 0.1716, 0.3186, 0.9796], ["C", "2i", 0.1797, 0.8188, 0.8284], ["C", "2i", 0.1863, 0.9795, 0.6329], ["C", "2i", 0.1865, 0.345, 0.1775], ["C", "2i", 0.2023, 0.8304, 0.0279], ["C", "2i", 0.2467, 0.8342, 0.7038], ["C", "2i", 0.2558, -0.0011, 0.519], ["C", "2i", 0.2511, 0.3582, 0.0592], ["C", "2i", 0.2589, 0.8619, 0.9087], ["C", "2i", 0.3818, 0.7043, 0.6482], ["C", "2i", 0.3901, 0.8728, 0.4651], ["C", "2i", 0.3942, 0.9432, 0.8736], ["C", "2i", 0.4526, 0.7217, 0.5333], ["H", "2i", -0.0039, 0.2794, 0.3057], ["H", "2i", 0.0193, 0.7549, 0.1563], ["H", "2i", 0.2188, 0.3316, 0.8884], ["H", "2i", 0.2501, 0.3775, 0.2393], ["H", "2i", 0.3628, 0.4028, 0.0308], ["H", "2i", 0.446, 0.8894, 0.3761], ["H", "2i", 0.4754, 0.9375, 0.941], ["H", "2i", 0.4413, 0.3828, 0.5037], ["O", "2i", 0.0604, 0.1289, 0.6632], ["O", "2i", 0.1745, 0.1625, 0.4759], ["O", "2i", 0.4171, 0.0161, 0.7792], ["Br", "2i", 0.4767, 0.4945, 0.7348], ["Cl", "2i", 0.3065, 0.8722, 0.1308], ["F", "2i", 0.1083, 0.6859, 0.4623], ["F", "2i", 0.1066, 0.3656, 0.5907]], "relaxed_in": "r²SCAN+rVV10", "starting_structure": "a measured one from the Crystallography Open Database"}, "values": {"band_gap_eV": 2.89, "gap_type": "direct", "valence_top_at": "zone-boundary point k = (0, 0, 0.5)", "conduction_bottom_at": "zone-boundary point k = (0, 0, 0.5)", "least_direct_gap_eV": 2.89, "band_gap_with_spin_orbit_eV": 2.89}, "ground_state": {"method": "r²SCAN+rVV10", "program": "dft", "energy_above_hull_meV_per_atom": 296, "band_gap_eV": 2.21, "magnetic_order": "none"}, "notes_on_the_results": {"notes": ["The valence bands are as high at Γ, to within 0.01 eV.", "Spin–orbit coupling doesn't change the gap in r²SCAN on this structure, and so is taken not to change HSE06's."]}, "run_times": {"this_property": ["HSE06 single point with band energies (66 atoms, 12 k-points, bands at 7 k-points): 58 s on 32 vCPUs (Intel Xeon).", "r²SCAN single point, 2 runs (66 atoms): 9 s (12 k-points) and 18 s (60 k-points) on 16 vCPUs.", "r²SCAN single point with band energies, 3 runs (66 atoms, 12 k-points): from 26 s (bands at 25 k-points) to 47 s (bands at 95 k-points) on 16 vCPUs (Intel Xeon), summing to 1.7 min.", "r²SCAN+SOC single point with band energies (66 atoms, 12 k-points, with a search for the band edges over many further k-points): 48 s on 16 vCPUs (Intel Xeon).", "Together these used 78 vCPU-minutes.", "Of these, the runs added for a study of the band edges with spin–orbit coupling (methods run: r²SCAN, r²SCAN+SOC) used 47 vCPU-minutes.", "A calculation may also rest on runs that weren't added for it."]}}